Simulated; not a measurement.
{"formula": "La2Pt8B", "space_group": "Amm2", "property": "plasma frequency and Fermi velocity", "method": {"name": "r²SCAN", "program": "The DFT code and BoltzTraP2 26.3.1", "known_error": "In our tests on 28 metals, its plasma frequencies missed the measured ones by 13% in the median and were mostly too high, most of all in the magnets Fe and FeSn, at 1.7 and 2.6 times the measured."}, "notes": ["BoltzTraP2 interpolated the bands from 1243 irreducible k-points. The sums over the Fermi surface are at 300 K, without spin–orbit coupling. The plasma frequency is Drude's, unscreened. All electrons are taken to have one mean free path λ, which isn't calculated. Correlations that make electrons heavier are left out."], "values": {"plasma_frequency_eV": 3.2, "rms_fermi_velocity_1e5_m_per_s": 4.7, "resistivity_times_mean_free_path_1e-16_ohm_m2": 24.4, "lowest_plasma_frequency_eV": 2.44, "highest_plasma_frequency_eV": 4.15, "resistivity_times_mean_free_path_along_best_axis_1e-16_ohm_m2": 15.2, "resistivity_times_mean_free_path_along_worst_axis_1e-16_ohm_m2": 41.6}, "structure": {"cell": {"a": 4.257, "b": 17.209, "c": 5.391}, "sites": [["La", "4d", 0, 0.1199, 0], ["Pt", "2a", 0, 0, 0.4625], ["Pt", "2b", 0.5, 0, 0.8762], ["Pt", "4d", 0, 0.1975, 0.4994], ["Pt", "4e", 0.5, 0.1034, 0.4751], ["Pt", "4e", 0.5, 0.2506, 0.2485], ["B", "2b", 0.5, 0, 0.2659]], "relaxed_in": "r²SCAN", "starting_structure": "a calculated one, made by putting other elements into a structure from the Materials Project or the Crystallography Open Database and relaxing it with the learned potential PET-OMat"}, "ground_state": {"method": "r²SCAN", "program": "dft", "energy_above_hull_meV_per_atom": 0, "magnetic_order": "none"}, "notes_on_the_results": {"notes": ["The plasma frequency is 4.15 eV along a, 2.77 along c and 2.44 along b, with a root mean square of 3.20. On their own k-mesh, these sums have 0.32 states per eV and atom at the Fermi level.", "The resistivity times λ is 15.2 × 10⁻¹⁶ Ω m² along a, 29.9 along c and 41.6 along b, with a harmonic mean of 24.4."]}, "run_times": {"this_property": ["r²SCAN single point with band energies, 8 runs (11 atoms, 240 k-points): from 18 s (bands at 79 k-points) to 41 s (bands at 456 k-points) on 16 vCPUs (AMD EPYC), summing to 4.4 min.", "BoltzTraP2, band interpolation and Boltzmann transport, 4 runs (11 atoms): from 4 s (5 bands, 79 irreducible k-points) to 13 s (6 bands, 1,243 irreducible k-points) on 4 vCPUs (AMD EPYC), summing to 26 s.", "Together these used 72 vCPU-minutes."]}}